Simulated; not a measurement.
{"formula": "Y2MnRh3", "space_group": "R-3m", "property": "electric field gradients and quadrupole couplings", "method": {"name": "r²SCAN", "program": "dft", "known_error": "In our tests on 74 crystals, none a known magnet or with a U, 83 quadrupole couplings lay typically 10% from the measured ones, but small ones can be far off, and in four salts with nearly degenerate d orbitals Fe's Mössbauer splittings were mostly 1.6 to 3 times too large."}, "notes": ["The gradients are for atoms at rest. Vzz is the tensor's principal value of largest size. A coupling is the size of eQVzz/h, for the isotope's tabulated quadrupole moment Q (Stone, IAEA, INDC(NDS)-0833, 2021).", "The remaining notes are on the crystal's structure and ground state.", "r²SCAN can give a metal moments that are too large, or that the real one lacks, and can choose the wrong order."], "caution": "Some of these results are doubtful; see the notes after them.", "structure": {"cell": {"a": 5.529, "c": 12.098}, "sites": [["Y", "6c", 0, 0, 0.371], ["Mn", "3a", 0, 0, 0], ["Rh", "9d", 0.5, 0, 0.5]], "relaxed_in": "r²SCAN", "starting_structure": "a guess, made by putting other elements into another crystal's structure, and relaxing or resizing it with learned potentials"}, "values": {"sites": {"Y": {"Vzz_1e21_V_per_m2": 2.14, "asymmetry": 0.32}, "Mn": {"Vzz_1e21_V_per_m2": -4.28, "asymmetry": 0.09, "Vzz_axis": "at 41° to its shortest bond (to Rh)", "isotope": "55Mn", "quadrupole_coupling_size_MHz": 34.2, "highest_NQR_line_MHz": 10.2}, "Rh": {"Vzz_1e21_V_per_m2": -8.14, "asymmetry": 0.94}}}, "ground_state": {"method": "r²SCAN", "program": "dft", "energy_above_hull_meV_per_atom": 0, "magnetic_order": "antiferromagnetic"}, "notes_on_the_results": {"notes": ["By Löwdin's projections, Mn's d orbitals hold 5.52 electrons, and dxy + dx²−y² − (dxz + dyz)/2 − dz² is −0.04, with z along the axis of Vzz. These counts move charge from anions to cations, so they compare only between sites with like neighbours, and to about 0.03 electron. A positive imbalance makes Vzz more positive, but uneven p orbitals, which aren't counted, often outweigh it.", "At Y and Rh, a coarser mesh of k-points may change the gradient by up to a quarter, or by 0.04 × 10²¹ V/m² where it is small.", "The gradients are those of the magnetic state, whose order, uneven filling of the orbitals or slight distortion can give a site a gradient or an asymmetry that the structure's symmetry forbids. Where it makes a site's atoms differ, the largest is given. Vzz runs from −8.14 to +8.05 at Rh. An NQR line leaves out the hyperfine field of that order, which would split it.", "Where the asymmetry is near 1, Vzz's sign and axis say little.", "The remaining notes are on the crystal's structure and ground state.", "In its magnetic order, a distortion strains the crystal by up to 0.4%, which is averaged out in the structure that is given."]}, "run_times": {"this_property": ["r²SCAN single point with electric field gradients, 2 runs (12 atoms, spin-polarised): 62 s (500 k-points) and 1.8 min (960 k-points) on 16 vCPUs (AMD EPYC).", "r²SCAN single point (12 atoms, 512 k-points, spin-polarised): 74 s on 16 vCPUs (AMD EPYC).", "Together these used 66 vCPU-minutes."]}}